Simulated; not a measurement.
{"formula": "Ti3Rh2Zn", "space_group": "P4/mmm", "property": "plasma frequency and Fermi velocity", "method": {"name": "r²SCAN", "program": "The DFT code and BoltzTraP2 26.3.1", "known_error": "In our tests on 28 metals, its plasma frequencies missed the measured ones by 13% in the median and were mostly too high, most of all in the magnets Fe and FeSn, at 1.7 and 2.6 times the measured."}, "notes": ["BoltzTraP2 interpolated the bands from 528 irreducible k-points. The sums over the Fermi surface are at 300 K, without spin–orbit coupling. The plasma frequency is Drude's, unscreened. All electrons are taken to have one mean free path λ, which isn't calculated. Correlations that make electrons heavier are left out."], "values": {"plasma_frequency_eV": 4.5, "rms_fermi_velocity_1e5_m_per_s": 3.5, "resistivity_times_mean_free_path_1e-16_ohm_m2": 8.97, "lowest_plasma_frequency_eV": 3.21, "highest_plasma_frequency_eV": 5.02, "resistivity_times_mean_free_path_along_best_axis_1e-16_ohm_m2": 7.19, "resistivity_times_mean_free_path_along_worst_axis_1e-16_ohm_m2": 17.7}, "structure": {"cell": {"a": 3.154, "c": 8.986}, "sites": [["Ti", "1a", 0, 0, 0], ["Ti", "2g", 0, 0, 0.3287], ["Rh", "2h", 0.5, 0.5, 0.1668], ["Zn", "1d", 0.5, 0.5, 0.5]], "relaxed_in": "r²SCAN", "starting_structure": "a calculated one from the Alexandria database"}, "ground_state": {"method": "r²SCAN", "program": "dft", "energy_above_hull_meV_per_atom": 71, "magnetic_order": "none"}, "notes_on_the_results": {"notes": ["The plasma frequency is 5.02 eV in the ab plane and 3.21 along c, with a root mean square of 4.50. On their own k-mesh, these sums have 0.94 states per eV and atom at the Fermi level.", "The resistivity times λ is 7.19 × 10⁻¹⁶ Ω m² in the ab plane and 17.7 along c, with a harmonic mean of 8.97."]}, "run_times": {"this_property": ["r²SCAN single point with band energies, 4 runs (6 atoms, 486 k-points): from 13 s (bands at 98 k-points) to 33 s (bands at 320 k-points) on 4 vCPUs (AMD EPYC), summing to 83 s.", "r²SCAN single point with band energies (6 atoms, 486 k-points, bands at 528 k-points): 8 s on 16 vCPUs (AMD EPYC).", "BoltzTraP2, band interpolation and Boltzmann transport, 3 runs (6 atoms, 6 bands): from 4 s (98 irreducible k-points) to 7 s (528 irreducible k-points) on 4 vCPUs (AMD EPYC), summing to 15 s.", "Together these used 8.7 vCPU-minutes."]}}